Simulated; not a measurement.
{"property": "capture of carriers at a defect's level", "host": "zinc-blende GaAs", "formula": "GaAs", "space_group": "F-43m", "defect": "C on a site of As next to a vacancy of As", "symbol": "C_As–v_As", "level": "(+1/0)", "series": ["Capture at the levels of C_As–v_As in zinc-blende GaAs", "Capture at the (+1/0) level of C_As in zinc-blende GaAs, alone and with a neighbouring defect", "Capture at the (+1/0) level of v_As in zinc-blende GaAs, alone and with a neighbouring defect"], "method": "Every value is calculated by DFT, and not measured, in our plane-wave PAW DFT code. Each is under its method's name: the screened hybrid HSE06; DD-r²SCAN, which is r²SCAN with a share of 1/ε∞ = 0.086 of unscreened exact exchange; the middle-range hybrid HISS; or plain r²SCAN, whose gap is too narrow. The cell has 216 sites, on r²SCAN's lattice, with one mean-value k-point and smooth cutoffs centred on 390 eV (HSE06, DD-r²SCAN, HISS and r²SCAN). The defect's runs and the band edges take large frozen cores for As. Each charge's start came from a search of many sites, shapes and spins in r²SCAN and HSE06, on an earlier build. HSE06 relaxed those starts. To find two states that a downhill path joins, one charge's structure is then given the other charge and relaxed. Each method relaxed both states at those spins, and followed each along the line through the minima, with closed shells kept unpolarised. Lower electronic states were searched for at both minima's structures, and not at the other points. The points take a looser SCF tolerance than the default, which moved a test's energy by under 0.2 meV. Where the carrier leaves its orbital on the defect, the difference of the two curves is extended as a straight line. Levels have Kumagai and Oba's correction (Phys. Rev. B 89, 195205), and count from that method's own band edges. The ions beyond the cell are added, as a second vibration that a point charge displaces, to the relaxation energies, Huang–Rhys factors, light, barriers and cross-sections. Cross-sections follow Alkauskas, Yan and Van de Walle (Phys. Rev. B 90, 075202), on each method's anharmonic curves. All take HSE06's electron–phonon coupling with the bands within 26 meV of the edge, uncorrected for the cell's charge, and a point charge's Sommerfeld factor at HSE06's harmonic mean mass. That analysis is by our own code. There is no spin–orbit coupling, dispersion term, vibrational entropy or narrowing of the gap by vibrations.", "lab_check": {"result": "This kind missed most of the marks that were set before it was compared with measurements. Only its levels passed. The figures are HSE06's, mostly for Si, Ge and GaN, and no gate oxide or silicon nitride was checked.", "levels": "Passed in HSE06 and DD-r²SCAN, and missed in the other two. 55 of 57 were found, and missed by 0.13 eV on average (10% of the gap), and by up to 0.67. DD-r²SCAN's missed by 0.13, HISS's by 0.18 and r²SCAN's by 0.28. Differences within a host missed by 0.14 eV, which is 90% of their mean size, though those over 0.2 eV had the right sign in 93% of pairs. The only three in oxides (Ga₂O₃ and ZnO) were all about 0.4 eV too shallow (34 to 71% of their depth). HSE06's gaps of GaN and AlN are 8% too narrow, and the other hybrids' 5 to 16% too wide. Oxides' gaps may be further off.", "relaxation_energies": "Missed. 20 were too large by 0.17 eV on average (53% of the measured mean), as an offset and not a factor, and the other hybrids' were larger still. In GaN about 0.07 eV of that comes from how the measured ones are defined. Changes within a host were good to 28%, and those over 0.1 eV had the right sign in 96% of pairs. Ten phonon energies were 37% too low, largely as they leave out the ions beyond the cell.", "light": "Missed. All 16 energies were too low, by 0.45 eV on average (17%; DD-r²SCAN's missed by 12% and HISS's by 11%) and by up to 1.3 in ZnO, though changes over 0.2 eV within a host all had the right sign. Ten widths in GaN were within 11% on average, but their order was unreliable.", "cross_sections": "Missed badly. 30 of 44 got a value. The 16 that release under three times their relaxation energy were off by a median factor of 10, and by up to 10⁵. The other 14 were off by a median factor of about 6,000, and by up to 10¹⁰ or more, nearly all too low, as were all 7 at attractive centres.", "barriers": "Missed. The cross-sections' own had a value for only 11, which missed by 0.02 eV on average, or as much as their size. Of the 16 classical barriers on the curves, 8 were under 0.1 eV, and the rest were 0.12 to 2.3 eV. So a high barrier or a small cross-section here doesn't show that the real capture is slow."}, "known_error": "A random sample, of 69 levels of 25 defects, was repeated in HSE06 in a cell about twice as large, at one k-point. In gaps over 2 eV the levels moved by 0.3% of the gap on average, the relaxation energies by 1.5% of their mean and the barriers by 5% of theirs. In narrower gaps those were 1.3%, 7% and 27%, the last mostly in a few cases. Cross-sections typically moved under twofold, but at worst by over 10⁵ (in Ge). By the later, fuller set of those repeats, about one in nine distances between the minima, and one in seven Huang–Rhys factors, moved by 10% or more. Searching 26 crossings in all coordinates changed their barriers by about 20% of their mean, and lowered 5 by over 0.1 eV. In a small cell, VASP's HSE06 repeated 172 sums of the two relaxation energies to 0.3% of their mean in the wider gaps, and to 0.5% in the narrower. In one more it ended in another electronic state, and was 55% higher. A barrier that rests on an extended curve is rough. Searching 61 defects again, with three times the random moves, found a lower state at 7 of their 183 stable charges (4%).", "definitions": "Q is the mass-weighted distance along the straight line from the higher charge's minimum (x = 0) to the lower's (x = 1). A charge's relaxation energy is its energy at the other's structure above its own minimum. Its phonon energy is from the cell's curvature along Q about that minimum, and its Huang–Rhys factor counts the phonons in its relaxation. A barrier on the curves is the least classical energy at which the two states meet, with the carrier at its band's edge. Tunnelling or a crossing off the line can make a real activation energy far lower, and a repulsive centre's field adds to it. Marcus's is (released − λ)²/4λ, for the mean relaxation energy λ, where the two are within twofold. A capture is inverted if it releases more than the final charge's relaxation energy. Light's energies are vertical ones, between the level and that band's edge. They're given where they lie in the gap and both charges keep the carrier on the defect, and don't show that it glows. A width is at half height, for a Gaussian. It takes one vibration along the line for all those in the cell, and so is narrower than they would give wherever soft and stiff ones both take part. A cross-section is for direct capture by many phonons alone, into one final structure, and is the coefficient over √(3kT/m), with the density-of-states mass. It leaves out capture through excited or hydrogen-like states, other vibrations, Auger capture and light, so a real one can be far larger. The carrier is taken to be in its band, though many oxides trap holes by themselves. A host's atom between the sites, with an empty site beside it, has sometimes just swung aside by about 1 Å, with its bonds whole. A small v is a vacancy.", "notes_with_values_in_HSE06_unless_they_name_another_method": ["Some of these results are doubtful; see the notes after them."], "band_gap_eV": {"HSE06": 1.35, "DD-r²SCAN": 1.35, "HISS": 1.72, "r²SCAN": 0.96}, "level_above_valence_band_eV": {"HSE06": 0.07, "DD-r²SCAN": 0.12, "HISS": 0.38, "r²SCAN": -0.12}, "distance_between_the_minima_u½Å": {"HSE06": 9.3, "DD-r²SCAN": 9.22, "HISS": 9.25, "r²SCAN": 9.06}, "longest_move_of_an_atom_Å": {"HSE06": 0.8, "DD-r²SCAN": 0.81, "HISS": 0.82, "r²SCAN": 0.76}, "part_of_each_relaxation_energy_from_ions_beyond_the_cell_eV": 0.01, "states": [{"charge": 1, "net_spin_μB": 1, "structure_in_HSE06": "One C lies on a 4-fold site of As, with 4 Ga at 1.97 to 2.08 Å. A 4-fold site of As is empty, 4.09 Å from the C.", "relaxation_is_a_rough_one_from_an_extended_curve_in": "HSE06, DD-r²SCAN, HISS and r²SCAN", "relaxation_energy_eV": {"HSE06": 0.73, "DD-r²SCAN": 0.72, "HISS": 0.9, "r²SCAN": 0.61}, "phonon_energy_meV": {"HSE06": 9, "DD-r²SCAN": 9, "HISS": 10, "r²SCAN": 9}, "Huang_Rhys_factor": {"HSE06": 78.0, "DD-r²SCAN": 75.0, "HISS": 85.0, "r²SCAN": 69.0}}, {"charge": 0, "net_spin_μB": 0, "structure_in_HSE06": "One C lies on a 4-fold site of As, with 4 Ga at 1.97 to 2.07 Å. A 4-fold site of As is empty, 4.09 Å from the C.", "relaxation_energy_eV": {"HSE06": 0.7, "DD-r²SCAN": 0.66, "HISS": 0.66, "r²SCAN": 0.63}, "phonon_energy_meV": {"HSE06": 13, "DD-r²SCAN": 12, "HISS": 12, "r²SCAN": 12}, "Huang_Rhys_factor": {"HSE06": 55.0, "DD-r²SCAN": 54.0, "HISS": 55.0, "r²SCAN": 52.0}}], "electron_capture": {"reaction": "C_As–v_As(+1) + e⁻ → C_As–v_As(0)", "centre": "attractive", "energy_released_eV": {"HSE06": 1.28, "DD-r²SCAN": 1.23, "HISS": 1.34, "r²SCAN": 1.08}, "barrier_on_the_curves_eV": {"HSE06": "not found, as the level stops moving", "DD-r²SCAN": "not found, as the level stops moving", "HISS": "not found, as the level stops moving", "r²SCAN": 0.35}, "Marcus's_barrier_eV": {"HSE06": 0.11, "DD-r²SCAN": 0.11, "HISS": 0.1, "r²SCAN": 0.09}, "emitted_light_eV": {"HSE06": 0.58, "DD-r²SCAN": 0.57, "HISS": 0.68, "r²SCAN": 0.45}, "its_width_at_0_K_eV": {"HSE06": 0.13, "DD-r²SCAN": 0.13, "HISS": 0.13, "r²SCAN": 0.13}, "doubts_on_the_cross_section": "An attractive centre often captures much faster through its hydrogen-like states.", "direct_multiphonon_cross_section_at_300_K_cm²": {"r²SCAN": 1.4e-18}, "in_HSE06": {"coupling_eV_per_u½Å": 0.016, "coupling_taken_at": "C_As–v_As(+1)", "Sommerfeld_factor_at_300_K": 3.2}}, "hole_capture": {"reaction": "C_As–v_As(0) + h⁺ → C_As–v_As(+1)", "centre": "neutral", "energy_released_eV": {"HSE06": 0.07, "DD-r²SCAN": 0.12, "HISS": 0.38, "r²SCAN": -0.12}, "barrier_rests_on_an_extended_curve_in": "DD-r²SCAN", "barrier_on_the_curves_eV": {"HSE06": 0.19, "DD-r²SCAN": 0.16, "HISS": 0.09, "r²SCAN": 0.25}, "Marcus's_barrier_eV": {"HSE06": 0.15, "DD-r²SCAN": 0.12, "HISS": 0.05, "r²SCAN": 0.22}, "absorbed_light_that_frees_the_carrier_eV": {"HSE06": 0.77, "DD-r²SCAN": 0.78, "HISS": 1.04, "r²SCAN": 0.5}, "direct_multiphonon_cross_section_at_300_K_cm²": {"HSE06": 3.2e-18, "DD-r²SCAN": 1.1e-17, "HISS": 1.9e-16, "r²SCAN": 1.6e-19}, "its_range_among_the_hybrids_in_decades": 1.8, "in_HSE06": {"coupling_eV_per_u½Å": 0.0046, "coupling_taken_at": "C_As–v_As(+1)", "Sommerfeld_factor_at_300_K": 1.0, "coefficient_at_300_K_cm³_per_s": 5e-11, "cross_section_cm²": {"150 K": 4.8e-21, "450 K": 2.5e-17}, "its_activation_energy_near_300_K_eV": 0.16}}, "agreement_between_methods": {"the_level_lies": {"in the gap's lower half": "HSE06, DD-r²SCAN and HISS", "outside the gap": "r²SCAN"}, "the_electron's_capture_is": {"inverted": "HSE06, DD-r²SCAN, HISS and r²SCAN"}, "the_hole's_capture_is": {"not inverted": "HSE06, DD-r²SCAN, HISS and r²SCAN"}, "range_of_λ_among_the_hybrids_as_percent_of_its_mean": 12}, "atoms_in_HSE06": {"orbital_that_takes_the_carrier": "By Löwdin's projections at x = 0.43 and one k-point, which can make like atoms differ, it has 29% on Ga5 (mostly p), 19% on Ga6 (mostly p) and 8% on Ga7 (mostly p), and 13% on the half of the atoms that is furthest from the defect.", "bonds_and_near_distances_that_change_most_Å_from_+1_to_0": ["Ga5–Ga6 4.253 → 2.958", "Ga7–Ga6 4.533 → 4.029", "Ga1–Ga6 4.650 → 4.192", "Ga6–As1 2.411 → 2.588", "Ga5–As2 2.450 → 2.617", "Ga6–As4 2.410 → 2.505", "Ga6–As6 2.409 → 2.494", "Ga5–As5 2.440 → 2.499", "Ga5–As3 2.450 → 2.506"], "shortest_distances_between_a_vacancy's_neighbours_Å": ["Ga–Ga 4.25 → 2.96 (4.01 in the perfect crystal)", "Ga–Ga 4.25 → 4.02 (4.01 in the perfect crystal)", "Ga–Ga 4.53 → 4.03 (4.01 in the perfect crystal)", "Ga–Ga 4.65 → 4.19 (4.01 in the perfect crystal)", "Ga–Ga 4.74 → 4.43 (4.01 in the perfect crystal)", "Ga–Ga 4.65 → 4.68 (4.01 in the perfect crystal)"], "columns": "atom | place at x = 0, in Å from the defect's middle | move to x = 1, in Å | moments at x = 0 and 1, in μB | Bader charges likewise", "nearest_atoms": ["C1 | 1.45 -1.45 0.01 | 0.00 0.00 0.00 | 0.00 0.00 | -1.49 -1.49", "Ga1 | 0.47 -0.47 1.41 | 0.00 0.00 0.00 | 0.03 0.00 | 0.95 0.95", "Ga2 | 0.24 -2.62 -1.15 | -0.01 0.00 0.01 | 0.00 0.00 | 0.99 0.99", "Ga3 | 2.62 -0.24 -1.15 | -0.06 0.04 -0.02 | 0.00 0.00 | 0.99 0.98", "Ga4 | 2.65 -2.65 1.19 | 0.00 0.01 -0.01 | 0.00 0.00 | 0.95 0.96", "Ga5 | -2.88 2.88 1.37 | 0.39 -0.08 -0.37 | 0.33 0.00 | 0.55 0.52", "Ga6 | 0.15 3.06 -1.61 | -0.54 -0.26 0.53 | 0.11 0.00 | 0.70 0.54", "Ga7 | -3.06 -0.15 -1.61 | -0.01 -0.02 -0.04 | 0.10 0.00 | 0.70 0.73", "As1 | 1.40 1.33 -2.73 | -0.18 0.08 0.17 | 0.01 0.00 | -0.80 -0.79", "As2 | -4.25 1.44 2.79 | 0.17 0.07 -0.17 | 0.04 0.00 | -0.80 -0.78", "As3 | -1.44 4.25 2.79 | 0.00 -0.01 -0.05 | 0.04 0.00 | -0.80 -0.81", "As4 | 1.41 4.29 0.04 | -0.08 -0.04 -0.02 | 0.01 0.00 | -0.81 -0.81", "As5 | -4.29 4.29 -0.03 | 0.06 -0.02 0.01 | 0.05 0.00 | -0.80 -0.82", "As6 | -1.49 4.30 -2.86 | 0.02 -0.04 0.07 | 0.02 0.00 | -0.81 -0.81"]}, "curves_in_HSE06": {"columns": "x | Q in u½Å | the cell's energy in eV above its own minimum, of C_As–v_As(+1) | of C_As–v_As(0). Brackets mark a point that the curve leaves out, as one charge's electrons are changing their state there or before it, and a dash one that wasn't obtained.", "points": ["-1.50 | -13.97 | 2.299 | –", "-1.13 | -10.48 | 1.318 | (2.462)", "-0.75 | -6.98 | 0.569 | 1.712", "-0.38 | -3.49 | 0.134 | 1.125", "0.00 | 0.00 | 0.000 | 0.687", "0.14 | 1.33 | 0.018 | 0.546", "0.29 | 2.66 | 0.068 | 0.416", "0.43 | 3.99 | 0.149 | 0.296", "0.57 | 5.31 | 0.255 | 0.187", "0.71 | 6.64 | (0.328) | 0.094", "0.86 | 7.97 | (0.267) | 0.027", "1.00 | 9.30 | (0.239) | 0.000", "1.34 | 12.43 | (0.505) | 0.271", "1.47 | 13.70 | (0.891) | 0.659", "1.63 | 15.13 | (1.721) | 1.489", "1.75 | 16.30 | (2.939) | 2.707"]}, "host_crystal": {"primitive_cell_Å": ["2.8340 -2.8341 0.0000", "-2.8340 0.0000 -2.8340", "2.8340 2.8341 0.0000"], "supercell_matrix": [[3, 6, 3], [3, 0, 3], [3, 0, -3]], "nearest_image_Å": 17, "means_over_directions_in_r²SCAN": {"optical_permittivity": 11.67, "static_permittivity": 13.6, "mean_longitudinal_optical_phonon_meV": 36}, "masses_of_one_band_and_valley_in_HSE06": {"electron": {"density_of_states": 0.061, "harmonic_mean": 0.061}, "hole": {"density_of_states": 0.58, "harmonic_mean": 0.13}}}, "notes_on_the_results": {"notes_with_values_in_HSE06_unless_they_name_another_method": ["C_As–v_As(+1) is never the lowest charge (a negative U), by at least 0.20 eV: +2 and 0 are equal at 0.27 eV from the valence band's edge.", "When the lowest C_As–v_As(0) was given a hole, a carrier stayed spread over the cell as it relaxed.", "In HSE06, DD-r²SCAN and HISS the level stops moving along the line before it reaches the conduction band. An excited state, which an extended curve may follow, or other motions could still take it there, so this doesn't show that electrons are captured slowly.", "In HSE06, DD-r²SCAN, HISS and r²SCAN an atom moves by over 0.6 Å, so one straight vibration describes the change only roughly.", "In r²SCAN the level lies outside the gap, so one of the two charges would give up its carrier to a band.", "In this host bonds that should be equal can come out slightly unequal. "]}, "run_times": ["HSE06 relaxation and search for lower electronic states in our DFT code, 4 runs (215 atoms): 32 to 59 s each on one H100.", "HSE06 in our DFT code: both charges' relaxations, the points of both curves, and the searches for lower electronic states (215 atoms): 404 s on one H100.", "HSE06 relaxation of the perfect supercell, and band edges in the primitive cell, in our DFT code (216 atoms): 14 s on one H200.", "HSE06 electron–phonon couplings with the band edges in our DFT code (215 atoms): 222 s on one H100.", "DD-r²SCAN in our DFT code: both charges' relaxations, the points of both curves, and the searches for lower electronic states (215 atoms): 474 s on one H100.", "DD-r²SCAN relaxation of the perfect supercell, and band edges in the primitive cell, in our DFT code (216 atoms): 16 s on one H200.", "HISS in our DFT code: both charges' relaxations, the points of both curves, and the searches for lower electronic states (215 atoms): 474 s on one H100.", "HISS relaxation of the perfect supercell, and band edges in the primitive cell, in our DFT code (216 atoms): 31 s on one H200.", "r²SCAN in our DFT code: both charges' relaxations, the points of both curves, and the searches for lower electronic states (215 atoms): 2,741 s on 32 vCPUs (Intel Xeon 6975P-C).", "r²SCAN relaxation of the perfect supercell, and band edges in the primitive cell, in our DFT code (216 atoms): 43 s on 32 vCPUs (Intel Xeon)."]}